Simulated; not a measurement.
{"formula": "BiFeO3", "space_group": "Pm", "property": "infrared spectrum", "method": {"name": "r²SCAN+U (U = 2.5 eV on Fe), from the harmonic vibrations at Γ and the Born charges, with those charges from Berry phases, and with the electronic permittivity in HSE06", "program": "our DFT code", "known_error": "In our tests of r²SCAN on 200 measured infrared and Raman lines of 41 crystals, half of the frequencies were within 1.6% and nine in ten within 7%, soft ones worst, but no intensity was compared with a measurement; none of those tests was on a magnet."}, "notes": ["In our tests HSE06's electronic permittivity was 5% below the measured one in MnO, and 7 to 25% below PBEsol+U's in four oxides.", "By symmetry, the optical modes are 8A′ + 4A″, seen in both Raman and infrared spectra.", "Only a few kinds of bond are examined in naming a mode's motion, so it may also stretch others.", "The lines are at their harmonic, transverse frequencies. Stability away from Γ wasn't calculated. Intensities are areas, averaged over directions and for a mole of the formula as it's written. A relative one has the largest as 100. Brackets give the direction of the field that is absorbed. Only the main shares of the kinetic energy are given.", "r²SCAN can greatly overstate the polar distortion of a salt of Pb or Bi, and the frequencies and the static permittivity may then be well off.", "The values leave out spin–orbit coupling.", "The remaining notes are on the crystal's structure and ground state.", "In our tests on oxides, the gap in r²SCAN with a U missed measured ones by 0.5 eV on average, and was about as often too wide as too narrow.", "With spin–orbit coupling a gap in r²SCAN+U is usually too narrow, so it needn't be nearer the real one than the gap without.", "r²SCAN+U can choose the wrong magnetic order, or give one to a crystal that really has none."], "caution": "Some of these results are doubtful; see the notes after them.", "structure": {"cell": {"a": 3.835, "b": 3.688, "c": 4.805, "beta": 93.86}, "sites": [["Bi", "1a", 0, 0, 0], ["Fe", "1b", 0.4257, 0.5, 0.5738], ["O", "1a", 0.4217, 0, 0.7187], ["O", "1b", 0.3695, 0.5, 0.1885], ["O", "1b", 0.9283, 0.5, 0.7025]], "relaxed_in": "r²SCAN+U (U = 2.5 eV on Fe)", "starting_structure": "a calculated one from the Alexandria database"}, "values": {"infrared_active_lines": 12, "strongest_line_cm-1": 426, "its_intensity_km_per_mol": 895, "total_intensity_km_per_mol": 4951, "highest_polar_longitudinal_frequency_cm-1": 699, "lines": [{"frequency_cm-1": 35, "symmetry": "A″ (∥ b)", "relative_intensity": 73, "raman_active": true, "kinetic_energy": "O 46%, Bi 31%, Fe 23%"}, {"frequency_cm-1": 140, "symmetry": "A′ (⊥ b)", "relative_intensity": 29, "raman_active": true, "kinetic_energy": "Fe 40%, Bi 33%, O 28%"}, {"frequency_cm-1": 218, "symmetry": "A′ (⊥ b)", "relative_intensity": 5, "raman_active": true, "kinetic_energy": "O 41%, Fe 34%, Bi 24%"}, {"frequency_cm-1": 232, "symmetry": "A′ (⊥ b)", "relative_intensity": 48, "raman_active": true, "kinetic_energy": "O 73%, Fe 22%"}, {"frequency_cm-1": 236, "symmetry": "A″ (∥ b)", "relative_intensity": 42, "raman_active": true, "kinetic_energy": "O 61%, Fe 37%"}, {"frequency_cm-1": 286, "symmetry": "A′ (⊥ b)", "relative_intensity": 47, "raman_active": true, "kinetic_energy": "O 80%, Fe 18%"}, {"frequency_cm-1": 346, "symmetry": "A″ (∥ b)", "relative_intensity": 60, "raman_active": true, "kinetic_energy": "O 85%"}, {"frequency_cm-1": 372, "symmetry": "A′ (⊥ b)", "relative_intensity": 55, "raman_active": true, "kinetic_energy": "O 80%, Fe 20%"}, {"frequency_cm-1": 426, "symmetry": "A′ (⊥ b)", "relative_intensity": 100, "raman_active": true, "kinetic_energy": "O 83%", "motion": "stretches Fe–O"}, {"frequency_cm-1": 562, "symmetry": "A′ (⊥ b)", "relative_intensity": 32, "raman_active": true, "kinetic_energy": "O 94%", "motion": "stretches Fe–O"}, {"frequency_cm-1": 595, "symmetry": "A″ (∥ b)", "relative_intensity": 29, "raman_active": true, "kinetic_energy": "O 92%", "motion": "stretches Fe–O"}, {"frequency_cm-1": 626, "symmetry": "A′ (⊥ b)", "relative_intensity": 34, "raman_active": true, "kinetic_energy": "O 91%", "motion": "stretches Fe–O"}]}, "ground_state": {"method": "r²SCAN+U", "program": "our DFT code", "energy_above_hull_meV_per_atom": 9, "magnetic_order": "antiferromagnetic"}, "repeats": [{"of": "the infrared spectrum", "report": ["The force constants were calculated again, by displacements in VASP with r²SCAN+U, on the first calculation's structure, with no atom relaxed again. The highest mode lies at 627 cm⁻¹. The line at 426 cm⁻¹ moves to 428. The strengths rest on Born charges from Berry phases in VASP with r²SCAN+U. The strongest line, at 428 cm⁻¹ and of symmetry A′, has 895 km/mol for each formula unit. All the infrared modes together have 4914, or 72.47 km/mol for each Å³. The strongest has 18% of the whole spectrum's strength."]}], "notes_on_the_results": {"notes": ["The Born charges, as means over directions and each element's atoms, are 4.53 for Bi, 3.43 for Fe and −2.65 for O. A line's dipole needn't follow from the mean Born charges, since their principal values run from 3.36 to 5.51 for Bi and from −3.56 to −1.80 for O.", "The polar mode at 35 cm⁻¹ is so soft that a small error in the forces would move it far.", "In this method a strain lowers the structure's energy, so it is mechanically unstable, and these values are for it undistorted.", "The remaining notes are on the crystal's structure and ground state.", "Another structure of this formula, a measured one (COD 2102909) in space group R3c, lies 5 meV per atom below the crystal."]}, "run_times": {"this_property": ["Our DFT code, r²SCAN+U finite-difference Γ-point phonons with their ground state (10 atoms, 108 k-points, spin-polarised): 96 s on 16 vCPUs (AMD EPYC).", "Our DFT code, r²SCAN+U single point with Berry-phase polarisation, 7 runs (10 atoms, 6×6×6 k-mesh, spin-polarised): 30 to 44 s each on 4 vCPUs (AMD EPYC), summing to 4.8 min.", "Our DFT code, r²SCAN+U single point with Berry-phase polarisation, 14 runs (10 atoms, 6×6×6 k-mesh, spin-polarised): 12 to 21 s each on 16 vCPUs (AMD EPYC), summing to 4.2 min.", "Our DFT code, HSE06 single point (10 atoms, 32 k-points, spin-polarised): 15 s on 16 vCPUs (AMD EPYC).", "Our DFT code, HSE06 DFPT permittivity and Born charges with their ground state (10 atoms, 32 k-points, further k-points of its own for the field's response, spin-polarised): 3.5 min on 16 vCPUs (AMD EPYC).", "Together these used 2.9 vCPU-hours."]}}